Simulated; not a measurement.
{"formula": "NaCrS2", "space_group": "R-3m", "property": "quasiparticle band gap", "method": {"name": "G₀W₀ from r²SCAN, without phonons or spin–orbit coupling, but for the values that name the coupling", "program": "VASP 6.6.1", "known_error": "In our tests on 16 magnetic insulators of 3d metals, G₀W₀ from r²SCAN missed the measured gap, mostly an optical one, by 0.35 eV on average and by 1.1 at worst, and was usually too narrow."}, "notes": ["Excitations within a partly filled d shell can absorb light far below this gap.", "VASP gives the quasiparticle levels, in the ground state's magnetic order, and our own scripts extrapolate them in k-points and basis and interpolate them between k-points.", "Coordinates of k are in the reciprocal axes of the conventional cell.", "The remaining notes are on the crystal's structure and ground state.", "r²SCAN can choose the wrong magnetic order, or give one to a crystal that really has none."], "caution": "Some of these results are doubtful; see the notes after them.", "values": {"band_gap_eV": 2.75, "gap_type": "direct, or nearly so", "valence_top_at": "near k = (0.25, 0, 1)", "conduction_bottom_at": "near k = (0.25, 0, 1)", "least_direct_gap_eV": 2.75, "numerical_error_eV": 0.08, "band_gap_with_spin_orbit_eV": 2.75, "band_gap_in_r²SCAN_eV": 1.74, "distance_between_the_two_spins'_valence_tops_eV": 0.4, "distance_between_the_two_spins'_conduction_bottoms_eV": 0.13, "quasiparticle_weight_at_valence_top": 0.69, "quasiparticle_weight_at_conduction_bottom": 0.69}, "structure": {"cell": {"a": 3.578, "c": 19.336}, "sites": [["Na", "3a", 0, 0, 0], ["Cr", "3b", 0, 0, 0.5], ["S", "6c", 0, 0, 0.2336]], "relaxed_in": "r²SCAN", "starting_structure": "a measured one from the Crystallography Open Database"}, "ground_state": {"method": "r²SCAN", "program": "our DFT code", "energy_above_hull_meV_per_atom": 0, "band_gap_eV": 1.76, "magnetic_order": "ferromagnetic", "kind_of_order_is_decided_in_this_method": false}, "notes_on_the_results": {"notes": ["Both edges belong to the majority spin.", "Other k-points, in another valley or along a flat band, lie so near an edge in energy that whether the gap is direct is too close to tell.", "The valence top of the majority spin lies 0.40 eV above the other spin's, and the conduction bottom of the majority spin lies 0.13 eV below the other spin's. The two bottoms lie 0.32 eV apart in r²SCAN.", "By their charge within the atoms' spheres, at the nearest k-points that were calculated, the states at the top are 56% Cr d and 22% S p, and those at the bottom 62% Cr d. Those at the other spin's bottom are 54% Cr d. In these runs r²SCAN's own gap is 1.74 eV, and these two states lie 1.88 eV apart in it. The electrons' permittivity ε∞, in the RPA on r²SCAN's orbitals, is 6.6 on the finest mesh, and 7.4 on the one before. The quasiparticles' weights Z are 0.69 at the top and 0.69 at the bottom.", "Convergence: meshes of 16 and 32 k-points, with the screening and the empty bands cut off at 100 eV, put the two edge states 2.72 eV apart. Extrapolating the mesh changes that by +0.02 eV, and extrapolating the basis by +0.01 eV. These steps are numerical, and only their sum is G₀W₀'s gap. The basis's effect was found on a coarse mesh, with cutoffs of up to 400 eV, and carried to these states by a fit on their orbitals. The gap's numerical error is about ±0.08 eV, mostly from the k-mesh. The error of the conduction bottoms' distance is about ±0.07 eV.", "With spin–orbit coupling and the spins along c, the gap is 2.75 eV and the two spins' conduction bottoms lie 0.12 eV apart. The shifts are those of like states in self-consistent r²SCAN+U, at the edges' k-points and others near them in energy. That run has a U of 4 eV, starts from the collinear filling of the d orbitals, and tries no other.", "The remaining notes are on the crystal's structure and ground state.", "The magnetic order is undecided, since the lowest states are too close to rank with confidence.", "The gap depends on the order: in r²SCAN and on the same k-points, another state, with opposed spins and no net moment, has a gap that is 0.19 eV wider."]}, "run_times": {"this_property": ["VASP, G₀W₀@r²SCAN quasiparticle energies with their ground state, 5 runs (4 atoms, spin-polarised): from 66 s (4 k-points, 176 bands, 100 eV screening cutoff) to 4.8 min (4 k-points, 1,312 bands, 400 eV screening cutoff) on 16 vCPUs, summing to 12 min.", "VASP, r²SCAN+U band energies with and without spin–orbit coupling, including ground states in r²SCAN and r²SCAN+U (4 atoms, 4 k-points, spin-polarised): 2.5 min on 16 vCPUs (AMD EPYC).", "Together these used 3.9 vCPU-hours."]}}